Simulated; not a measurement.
{"fragment": "CH3CHI", "formula": "C2H4I", "covered_by": "(EtCp)*, 3 in the cell, or 1.9 a nm²", "abbreviations": {"EtCp": "ethylcyclopentadienyl, C7H9"}, "face": "Rh(111)", "about": "Part of a network of reactions for the thermal atomic layer deposition of Rh on itself. The slab was cut from the crystal at rev-vdW-DF2's lattice (a = 3.811 Å), and is 6.6 Å thick, with its lowest 50% of atoms held. In rev-vdW-DF2's tests of this slab with Cl, CO and an adatom, a finer k-mesh than the energies' moved an energy of adsorption by up to 0.01 eV (0.6%), a wider cell (where the site was the same) by 0.04 eV (2.1%), and more held layers by 0.06 eV (3.0%), where the percentages are of those energies' mean size. The clean slab has no moment in rev-vdW-DF2, but r²SCAN+rVV10 has a magnetic state that is 3 meV an atom lower, which isn't used.", "method": "Plane-wave PAW DFT in our DFT code. rev-vdW-DF2 made the structures and vibrations, from starts that learned potentials proposed, and r²SCAN+rVV10, optB88-vdW and RPBE are single points on those structures. optB88-vdW is close kin to rev-vdW-DF2, so their agreement shows little. RPBE has no dispersion, so it binds large fragments too weakly, to the slab and to each other. A star marks what is adsorbed. Energies are electronic, with no zero-point energy unless they say so. PET-MAD ran with D3 dispersion. The slab is Rh100, with its lowest 50 atoms held, in a cell of 1.57 nm² by 25 Å, with a dipole correction. Its k-mesh is 2×2 shifted for structures and 3×3 for energies, which are extrapolated from a Gaussian smearing of 0.2 eV. Each energy had a search for lower electronic states. rev-vdW-DF2's also tested for a magnet, and the other methods have spin only where it found one. In a bond or a structure the slab's atoms are marked (s) and the layer's (l), and z is from the slab's highest atom under the layer alone. Atoms count as bonded within 1.22 times the sum of their covalent radii plus 0.1 Å, and hollows of different stacking aren't told apart. Wavenumbers are with the slab held still, so by the reduced mass the stretch of a bond to one of its atoms is too low, by up to about half where that atom is much the lighter. The layer is held still too, so the stretch of a heavy atom's bond to one of its light atoms can be several times too low. The layer's copies are spectators, and whatever the equation names is added to them. Every structure has that same count, which stay whole on the slab but are arranged anew, and its energy is taken against the layer alone, as its own search arranged it, which needn't be the lowest way. What is added can squeeze the spectators into the rest of a small cell, which can cost more than on a wide face at this coverage. Only a metal atom that is added, bare or in a complex, may bond to spectators, and not if one of its ligands is their like. Any other bond to one counts as another species, and so as another step. Whether such a layer would form, or last at a process's temperature, isn't tested here.", "the_layer_alone_in_rev-vdW-DF2": {"copies_by_their_bonds": {"C to 1 Rh (×5)": 3}}, "known_errors": ["Against 9 binding energies of H, O and small molecules on Ru, Rh and Ir, derived from measurements, the mean absolute error was 0.33 eV (29% of the mean size) in rev-vdW-DF2, 0.49 (43%) in r²SCAN+rVV10, 0.33 (29%) in optB88-vdW and 0.29 (25%) in RPBE. In rev-vdW-DF2, all of them were too strong. RPBE's error is mostly that of NH₃ and two alkanes, which it binds too weakly or not at all. In rev-vdW-DF2, 7 differences between them of over 0.2 eV (0.61 on average) were 25% off, and 100% had the right sign. So rev-vdW-DF2 missed our pass mark (0.2 eV and 25%, with differences under 50% off and 85% right in sign). Trends between faces are barely tested. No measured case had a halogen, a precursor or a large ligand, or was on Mo or a compound.", "That check is of clean faces. Among spectators only two values were checked, water's binding among O on Ru and CO's barrier to burning among O on Rh (with 0.44 of a layer, against the measured 0.5), and the mean absolute error was 0.18 eV (20% of the mean size) in rev-vdW-DF2, 0.33 (37%) in r²SCAN+rVV10, 0.18 (21%) in optB88-vdW and 0.27 (30%) in RPBE. These are too few for a pass.", "A lower arrangement may exist. A fragment that is no step's reactant has seldom had such a start.", "Of 161 random states and tops on covered faces, a search twice as long from another seed found one lower by over 0.1 eV for 29 (18%), by 1.12 eV at most, and only a higher one for 25. It found one for 1 of the 2 that had none.", "In 14 random cases with no spin in the narrower cells, VASP's r²SCAN+rVV10 gave the saddles' heights over their two ends within 0.008 eV of this program's on average (1.0% of their mean size), and 0.04 eV at worst."], "search": "The learned potential PET-MAD relaxed 56 starts, and then 32 changes to the lowest. Some were set aside, as it broke up (42 starts); it bonded to a spectator (4 starts); a spectator broke up (3 starts). Another learned potential relaxed the lowest again. DFT relaxed 3 of the proposed structures.", "reaction": "2 CH4(g) + HI(g) → CH3CHI* + 2.5 H2(g)", "its_energy_eV": {"covered": {"rev-vdW-DF2": 0.95, "r²SCAN+rVV10": 0.92, "optB88-vdW": 0.91, "RPBE": 2.5, "range": "1.59 eV, 120% of their mean size (0.04 eV without RPBE)", "signs": "agree"}}, "in_rev-vdW-DF2": {"bonded": "C to 1 Rh; I to 3 Rh", "bonds_to_the_slab_Å": {"C5–Rh(s)": [2.01], "I7–Rh(s)": [2.7, 3.21, 3.23]}, "own_bonds_Å": {"C1–H2": 1.1, "C1–H3": 1.1, "C1–H4": 1.11, "C1–C5": 1.51, "C5–H6": 1.1, "C5–I7": 2.3}, "bader_charge_e": -0.12, "bader_charges_e": {"C1": 0.01, "H2": 0.01, "H3": -0.01, "H4": 0.02, "C5": -0.2, "H6": 0.02, "I7": 0.03}, "work_function_eV": {"the_layer_alone": 3.77, "with_it": 3.76}, "wavenumbers_cm-1": "36 75 84 91 189 244 248 315 462 889 905 977 1029 1196 1326 1399 1402 2885 2937 2941 2973", "to_the_nearest_spectators_Å": ["H2–H(l) 2.39", "I7–H(l) 2.62", "I7–H(l) 2.94"], "structure_Å": "C1 0.00 0.00 2.68; H2 0.67 -0.84 2.43; H3 0.04 0.18 3.77; H4 -1.03 -0.32 2.42; C5 0.33 1.24 1.88; H6 -0.18 2.14 2.26; I7 2.50 1.80 2.38; Rh(s) 0.57 1.26 -0.12; Rh(s) 3.29 1.30 -0.15; Rh(s) 1.97 3.61 -0.24; H(l) 2.22 -2.66 2.36; H(l) 5.11 1.64 2.39; H(l) 3.36 4.62 2.38"}, "notes": ["So that value says nothing of the layer's effect, and isn't given."], "run_times": ["a search for a fragment's layers with the learned potential PET-MAD (196 atoms): 5,414 s on 16 vCPUs (AMD EPYC).", "anneals by molecular dynamics, and relaxations with a learned potential, and not DFT (148 atoms): 151 s on one shared H100.", "relaxations with a learned potential, and not DFT, 2 runs (148 to 155 atoms): 1 to 2 s each on one shared H100.", "rev-vdW-DF2 relaxation of a slab in our DFT code, 7 runs (148 to 155 atoms): 280 to 813 s each on 16 vCPUs (AMD EPYC, Intel Xeon).", "rev-vdW-DF2 single point on a slab in our DFT code, with a search for lower electronic states, 5 runs (148 to 155 atoms): 108 to 1,848 s each on 16 vCPUs (AMD EPYC, Intel Xeon).", "a search for a fragment's poses with the learned potential PET-MAD (107 atoms): 432 s on 16 vCPUs (AMD EPYC).", "a search for a fragment's poses among spectators with the learned potential PET-MAD (155 atoms): 674 s on 16 vCPUs (Intel Xeon).", "r²SCAN+rVV10 single point on a slab in our DFT code, with a search for lower electronic states, 2 runs (148 to 155 atoms): 562 to 876 s each on 16 vCPUs (AMD EPYC, Intel Xeon).", "optB88-vdW single point on a slab in our DFT code, with a search for lower electronic states, 2 runs (148 to 155 atoms): 115 to 185 s each on 16 vCPUs (AMD EPYC).", "RPBE single point on a slab in our DFT code, with a search for lower electronic states, 2 runs (148 to 155 atoms): 118 to 149 s each on 16 vCPUs (AMD EPYC).", "rev-vdW-DF2 force constants of an adsorbate by finite differences in our DFT code, 2 runs (155 atoms): 727 to 2,061 s each on 16 vCPUs (AMD EPYC, Intel Xeon)."]}